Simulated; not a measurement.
{"formula": "Sr3Mg2In3", "space_group": "Cmcm", "property": "Bader charges", "method": {"name": "r²SCAN, with Bader's analysis of the density", "program": "our DFT code", "known_error": "In our tests on over 100 crystals, our DFT code's and VASP's mean charges of an element differed by 0.01 e in the median, and by about 0.3 e at most, in perchlorates, where our DFT code's match a calculation with all the electrons."}, "notes": ["Sites are numbered by element in the order of the structure's list, and are given only where an element's atoms differ by 0.05 e or more.", "A Bader charge is not an oxidation state: in a salt it's usually smaller, and in an alloy it also counts how the atoms share the space.", "Our own script averages the atoms' charges, and gives any maximum of the density on a bond between two like atoms of a non-metal or metalloid to those atoms.", "Electrons between the atoms, as in an electride, count as an atom's unless the density has a maximum there."], "values": {"mean_charges_e": {"Sr": 1.3, "Mg": 1.1, "In": -2.04}, "charges_of_unlike_sites_e": {"In1": -2.23, "In2": -1.94}, "mean_basin_volumes_Å3": {"Sr": 23.5, "Mg": 13.2, "In": 53.5}}, "structure": {"cell": {"a": 4.974, "b": 12.494, "c": 16.58}, "sites": [["Sr", "4c", 0, 0.134, 0.25], ["Sr", "8f", 0, 0.4189, 0.1111], ["Mg", "8f", 0, 0.2848, 0.5864], ["In", "4c", 0, 0.8376, 0.25], ["In", "8f", 0, 0.1056, 0.0402]], "relaxed_in": "r²SCAN", "starting_structure": "a calculated one from the Alexandria database"}, "ground_state": {"method": "r²SCAN", "program": "our DFT code", "energy_above_hull_meV_per_atom": 31, "magnetic_order": "none"}, "run_times": {"this_property": ["Our DFT code, r²SCAN single point with Bader charges (16 atoms, 160 k-points): 23 s on 16 vCPUs (AMD EPYC)."]}}